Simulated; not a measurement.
{"formula": "TiV3N4", "space_group": "Pm-3m", "property": "dilute substitutional solute", "of": {"solute": "Pt"}, "method": {"name": "r²SCAN supercell, relaxed in a fixed cell and corrected for its strain", "program": "dft", "known_error": "In pure non-magnetic metals, plain r²SCAN missed 22 measured heats of solution by 0.13 eV on average and up to 0.5, 32 changes of volume by 0.6 Å³ and up to 3.8, with transition metals' the worst, and 18 bindings with a vacancy by 0.07 eV and up to 0.2, and all three heats at saturation were 0.3 to 0.7 eV too high; no compound was checked; no magnet was checked in this functional."}, "notes": ["One atom of Pt took the place of one of N or V or Ti in an antiferromagnetic supercell of 96 atoms that repeats every 10.2 Å, and the atoms were relaxed in the fixed cell. Each of four unlike sites was calculated.", "No site between the atoms was calculated. Each relaxation kept its starting symmetry, so a lower form with less would have been missed. Zero-point motion and the entropy of vibrations are left out.", "An element's sites are numbered in the order in which the structure lists them.", "The remaining notes are on the crystal's structure and ground state.", "r²SCAN can give a metal moments that are too large, or that the real one lacks, and can choose the wrong order."], "caution": "Some of these results are doubtful; see the notes after them.", "values": {"heat_of_solution_from_its_element_eV": null, "heat_of_solution_at_saturation_eV": null, "change_of_volume_Å3_per_solute_atom": null}, "structure": {"cell": {"a": 4.18}, "sites": [["Ti", "1a", 0, 0, 0], ["V", "3c", 0, 0.5, 0.5], ["N", "1b", 0.5, 0.5, 0.5], ["N", "3d", 0.5, 0, 0]], "relaxed_in": "r²SCAN", "starting_structure": "an ordered model of a disordered alloy, made by putting other elements into a structure from the Materials Project or the Crystallography Open Database and relaxing it with the learned potential PET-OMat"}, "ground_state": {"method": "r²SCAN", "program": "dft", "energy_above_hull_meV_per_atom": 70, "magnetic_order": "antiferromagnetic"}, "notes_on_the_results": {"notes": ["With the Pt on N2, a check fails. The crystal itself has a lower form, into which the defect lets it relax. With the atom put back, the supercell of 96 atoms relaxes to 2 meV per atom under the crystal, or 0.20 eV in all. There V has moved furthest, by 0.10 Å, and to within 0.1 Å the space group is C2/c. In a metal, so small a gain may come from the sampling of k-points. So the numbers below are only as calculated, and none counts as a value.", "Its heat of solution on N1 is 3.54 eV, counted from fcc Pt (space group Fm-3m). That is for the growth of the host that favours the solute most, with a chemical potential, counted from the element at 0 K, of −2.14 eV for N, in equilibrium with solid TiN from the Materials Project and solid V₂N from the Materials Project. It would be 4.37 eV on N2, 4.65 eV on V and 4.85 eV on Ti, in the growth that favours each. So those differences aren't site preferences. In a growth in which the host is poorest in N, the Pt prefers the site of N1 to that of V by 2.22 eV. In a growth in which the host is poorest in V, the Pt prefers the site of N1 to that of V by 0.00 eV. In a growth in which the host is poorest in Ti, the Pt prefers the site of N1 to that of V by 0.00 eV. At saturation the heat on N1 is 4.33 eV, with chemical potentials, counted from the elements at 0 K, of −0.57 eV for Pt and −1.93 eV for N, in equilibrium with solid TiN from the Materials Project and solid VPt from the Materials Project. The higher that is, the less dissolves. The host lies 70 meV per atom above its competing phases, which set the chemical potentials. Its own atoms' are on average that much higher, and one element's may be several times that, which would shift the heats.", "Relaxing moves the nearest atoms: 6 V by 0.28 Å outwards on average. By the cell's stress and the host's bulk modulus, each atom of Pt would swell the crystal by 13.2 Å³, or 144% of a mean atom's volume. For the fixed cell's strain, 0.11 eV has been taken off its energy there. For so large a misfit, larger cells changed the heats by up to 0.2 eV in our tests. The Pt has next to no moment.", "The remaining notes are on the crystal's structure and ground state.", "In its magnetic order, a distortion strains the crystal by up to 0.5%, which is averaged out in the structure that is given."]}, "run_times": {"this_property": ["Choice of a supercell: 2 s on 16 vCPUs (AMD EPYC).", "r²SCAN single point, 15 runs (spin-polarised): from 46 s (16 atoms, 1,080 k-points) to 11 min (96 atoms, 180 k-points) on 16 vCPUs (AMD EPYC), summing to 70 min.", "r²SCAN single point, 4 runs (96 atoms, 180 k-points, spin-polarised): 9.9 to 14 min each on 32 vCPUs (AMD EPYC), summing to 47 min.", "r²SCAN relaxation in a fixed cell, 8 runs (96 atoms, 3×3×3 k-mesh, spin-polarised): from 3.9 min (7 steps) to 15 min (13 steps) on 16 vCPUs (AMD EPYC), summing to 63 min.", "Together these used 61 vCPU-hours.", "Its runs, timed or not, include those on the perfect crystal, but not any shared ones behind its elements' energies and its competing phases."]}}